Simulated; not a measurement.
{"formula": "Rb3Tl3CrCl8", "space_group": "C2/m", "property": "effective masses", "method": {"name": "r²SCAN+U+rVV10 without spin–orbit coupling or phonons, as the bare bands' conductivity masses, averaged over each edge's carriers at 300 K", "program": "The DFT code and BoltzTraP2 26.3.1"}, "notes": ["A carrier's mass is the harmonic mean over directions.", "The distance to the next band is the least at one k-point, among the states within 0.1 eV of the edge.", "A density-of-states mass is that of one band with both spins which would hold as many carriers.", "Spin–orbit coupling on its heavy atoms can change the masses markedly.", "The moments are held in their order, which a real crystal may have lost at 300 K. Another order, even of nearly the same energy, can halve or double a heavy mass.", "Values are capped at 50 mₑ. A heavier mass is only rough, and the interpolation's noise can make it far too light.", "These masses can depend strongly on the U, and with the same U two codes differed by a quarter in one of our tests. Real carriers in such a crystal may hop as small polarons, which are left out.", "Coordinates of k are in the reciprocal axes of the conventional cell.", "The remaining notes are on the crystal's structure and ground state.", "In our tests on five chlorides and bromides, the gap in r²SCAN with a U was up to 1.5 eV too narrow.", "r²SCAN+U+rVV10 can choose the wrong magnetic order, or give one to a crystal that really has none.", "With a U, an order of the d orbitals can distort a crystal far more than it really does."], "caution": "Some of these results are doubtful; see the notes after them.", "values": {"electron_mass_mₑ": 3.9, "electron_masses_by_direction_mₑ": {"along b": 1.7, "along c": 5.8, "normal to the bc plane": "over 50"}, "electron_density_of_states_mass_mₑ": 3.6, "effective_density_of_conduction_states_at_300_K_per_cm3": 1.7e+20, "conduction_bottom_at": "near k = (0.99, 0.49, −0.5)", "distance_to_the_next_conduction_band_of_its_spin_eV": 0.9, "distance_to_the_conduction_bottom_of_the_other_spin_eV": 0.74, "hole_mass_mₑ": 22, "hole_masses_by_direction_mₑ": {"at 4° from a": 11, "along b": 30, "at 4° from the normal to the ab plane": "over 50"}, "hole_density_of_states_mass_mₑ": 7.1, "effective_density_of_valence_states_at_300_K_per_cm3": 4.7e+20, "valence_top_at": "Γ", "distance_to_the_next_valence_band_of_its_spin_eV": 0.79, "distance_to_the_valence_top_of_the_other_spin_eV": 1.46}, "structure": {"cell": {"a": 15.518, "b": 8.913, "c": 9.031, "beta": 124.97}, "sites": [["Rb", "2a", 0, 0, 0], ["Rb", "4e", 0.25, 0.25, 0], ["Tl", "2d", 0, 0.5, 0.5], ["Tl", "4f", 0.25, 0.25, 0.5], ["Cr", "2c", 0, 0, 0.5], ["Cl", "4i", 0.2278, 0, 0.7231], ["Cl", "4i", 0.2519, 0, 0.254], ["Cl", "8j", 0.0008, 0.1939, 0.3095]], "relaxed_in": "r²SCAN+U+rVV10 (U = 1 eV on Cr)", "starting_structure": "a calculated one from the Alexandria database"}, "ground_state": {"method": "r²SCAN+U+rVV10", "program": "dft", "energy_above_hull_meV_per_atom": 65, "magnetic_order": "ferromagnetic", "kind_of_order_is_decided_in_this_method": false}, "notes_on_the_results": {"notes": ["Electrons, whose edge lies at a point near k = (0.99, 0.49, −0.5): 1.72 mₑ along b, 5.81 along c and 76 normal to the bc plane, with a harmonic mean of 3.92. Their density-of-states mass, that of one band with both spins which would hold as many carriers as all their valleys do, is 3.56 mₑ. At the edge's own wavevector, the next band of its spin lies 1.44 eV higher. Among the states within 0.1 eV of the edge, that vertical distance falls to about 0.90 eV. The other spin's edge lies about 0.74 eV higher.", "Holes, whose edge lies at Γ: 10.9 mₑ at 4° from a, 30.5 along b and 78 at 4° from the normal to the ab plane, with a harmonic mean of 21.8. Their density-of-states mass, that of one band with both spins which would hold as many carriers as all their valleys do, is 7.08 mₑ. At the edge's own wavevector, the next band of its spin lies 0.90 eV lower. Among the states within 0.1 eV of the edge, that vertical distance falls to about 0.79 eV. The other spin's edge lies about 1.46 eV lower.", "The gap of these bands, 1.58 eV, is well under HSE06's, 3.16, but HSE06 can overstate the gaps of such compounds, so either may be the nearer.", "The remaining notes are on the crystal's structure and ground state.", "The crystal's relaxation began in space group R-3m with 15 atoms in the primitive cell, and didn't keep that symmetry.", "The magnetic order is undecided, since the lowest states are too close to rank with confidence. The spins lie 8.9 Å or more apart and hardly couple, so they would be paramagnetic at all but the lowest temperatures.", "The gap depends on the order: in r²SCAN+U+rVV10 and on the same k-points, another state, with opposed spins and no net moment, has a gap that is 0.11 eV wider."], "on_the_method": {"known_error": "We have no test on magnets or on bands as narrow as its electrons' and holes', whose masses depend strongly on the functional and the U, and whose real carriers often hop as small polarons."}}, "run_times": {"this_property": ["r²SCAN+U+rVV10 single point with band energies, 6 runs (15 atoms, 108 k-points, spin-polarised): from 9 s (bands at 1 k-point) to 97 s (bands at 320 k-points) on 16 vCPUs, summing to 6.0 min.", "BoltzTraP2, band interpolation and Boltzmann transport (15 atoms, 2 bands, 343 irreducible k-points): 3 s on 4 vCPUs (Intel Xeon).", "Together these used 95 vCPU-minutes."]}}